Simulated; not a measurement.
{"material": "amorphous Hf₇₁Al₂₉ oxynitride with 30% N", "nominal_atomic_percent": {"Al": 11.1, "Hf": 27.17, "N": 18.52, "O": 43.21}, "how_its_cells_were_made": "The learned potential PET-MAD-S 1.6 cooled 6 melts of about 102 atoms (starting temperature 4000 to 4500 K) at 88 to 98 K/ps, with its pressure corrected to DFT's, to 45% of their starting temperature, and then to 300 K in a few ps. VASP, in r²SCAN+rVV10 without spin, then relaxed each glass's atoms and volume at 0 K. Springs kept the hot anions from pairing. So fast a quench leaves more disorder than a real glass has, and the composition may really crystallise or unmix.", "cell": "Number 4 of 6. One cell's values scatter about the glass's.", "atoms_in_the_cell": {"Al": 11, "Hf": 28, "N": 19, "O": 44}, "structure": {"method": "A learned potential's quench, last relaxed in r²SCAN+rVV10 by our DFT code.", "cubic_cell_side_angstrom": 10.686, "positions_angstrom": {"Al": [[2.05, 3.52, 2.1], [5.4, 6.0, 8.36], [0.73, 1.75, 5.38], [5.05, 9.94, 7.63], [9.58, 10.24, 3.58], [5.06, 2.78, 7.62], [10.03, 3.03, 7.31], [3.97, 7.47, 10.31], [3.03, 5.85, 4.39], [10.66, 7.82, 5.61], [1.78, 0.42, 3.03]], "Hf": [[7.73, 1.08, 8.7], [2.48, 8.2, 7.92], [7.72, 8.63, 7.92], [7.38, 6.74, 0.28], [9.75, 8.75, 0.5], [7.25, 0.71, 2.17], [1.87, 3.67, 9.93], [8.28, 6.96, 3.84], [4.77, 4.8, 1.84], [10.45, 6.51, 8.47], [8.04, 3.98, 9.45], [5.62, 7.82, 5.53], [4.92, 2.47, 10.52], [10.14, 1.43, 0.64], [7.22, 1.89, 5.2], [10.61, 5.37, 1.31], [2.39, 1.58, 7.84], [5.84, 4.67, 5.28], [2.73, 5.05, 7.25], [2.18, 7.46, 2.2], [0.07, 9.95, 7.86], [7.78, 4.08, 2.36], [4.05, 1.97, 4.35], [5.45, 9.94, 10.56], [2.6, 8.99, 4.81], [2.12, 10.43, 10.42], [5.51, 7.9, 2.37], [0.24, 5.02, 4.5]], "N": [[1.32, 6.47, 7.22], [6.12, 3.53, 1.07], [3.58, 3.24, 8.71], [6.97, 6.32, 5.3], [7.37, 3.62, 4.29], [6.53, 6.0, 2.29], [8.69, 7.77, 9.67], [5.71, 7.87, 0.2], [3.35, 3.56, 0.8], [9.19, 10.41, 1.72], [9.11, 2.22, 9.67], [6.55, 10.04, 8.88], [3.91, 7.57, 3.68], [5.35, 2.52, 5.84], [9.45, 5.25, 2.98], [1.16, 9.11, 6.25], [2.05, 10.34, 8.4], [3.63, 6.43, 8.78], [1.67, 5.27, 2.68]], "O": [[3.92, 0.66, 0.09], [8.18, 0.49, 4.09], [0.38, 7.37, 1.25], [0.65, 5.37, 10.0], [6.56, 5.44, 9.56], [9.32, 4.64, 8.06], [8.7, 4.96, 0.39], [2.24, 2.25, 3.26], [2.15, 4.61, 5.32], [8.64, 2.31, 1.82], [0.56, 3.34, 1.09], [3.78, 6.47, 1.16], [1.27, 0.65, 1.38], [3.9, 8.92, 6.47], [6.59, 1.01, 0.19], [4.12, 6.11, 5.82], [1.63, 9.27, 2.99], [10.53, 10.36, 10.08], [2.46, 1.82, 5.83], [2.83, 8.65, 0.58], [0.23, 1.31, 7.08], [0.31, 0.6, 4.11], [1.17, 3.6, 7.86], [5.41, 4.58, 7.31], [6.36, 9.55, 6.37], [6.36, 2.69, 8.89], [8.45, 7.72, 1.73], [9.75, 6.3, 5.34], [9.63, 8.05, 7.18], [4.45, 0.95, 7.77], [0.8, 8.2, 9.16], [3.29, 0.08, 4.06], [6.15, 7.38, 7.61], [6.7, 8.39, 3.88], [8.26, 2.27, 6.99], [5.78, 1.41, 3.47], [1.41, 1.77, 9.79], [1.48, 7.09, 4.47], [8.81, 10.41, 7.69], [4.32, 4.31, 3.77], [4.11, 9.06, 9.11], [10.46, 3.26, 5.47], [5.94, 9.86, 1.87], [9.6, 8.61, 4.3]]}}, "density": {"method": "The volume that VASP's r²SCAN+rVV10 gave after the learned potential's quench.", "known_error": "It was 4% from the measured density (root mean square) in 45 oxide glasses and dense films.", "g_per_cm3": 8.52}, "thermal_conductivity": {"method": "Calculated by the harmonic theory of Allen and Feldman, in r²SCAN+rVV10 without spin, by our plane-wave PAW DFT code. That relaxed the cell's atoms again at its volume, to 0.003 eV/Å, and found its force constants by perturbation theory, at 500 eV and Γ. They were interpolated to 4×4×4 wavevectors, with the long-ranged forces of the Born charges. A mode's diffusivity sums its couplings to the others by the heat flux, and we gave that sum's delta function a Gaussian's standard deviation of 1.2 meV, which is four spacings of the lower half of the modes. The modes have Bose–Einstein statistics, and the structure is frozen at every temperature. Anharmonicity, the long free paths of sound waves, any electrons' heat and a film's interfaces are left out.", "known_error": "It usually reads low, and it failed its check on films. For about 55 bulk oxide glasses at room temperature, it gave a median 0.8 of the measured value, and 0.65 to 1.1 for eight in ten. About a quarter of those were measured as diffusivities, which we multiplied by our own heat capacities. For 19 oxide and nitride films the median was 0.8 too, but that range was 0.5 to 1.6, and it predicted the changes between one laboratory's films no better than assuming none. In–Zn and In–Ga–Zn oxides read 0.45 to 0.75, and no oxide of Hf or Zr could be checked. Other temperatures are nearly unchecked, and the cold values can be much lower still, as Si₃N₄'s was at 100 K.", "at_300_k_w_per_m_k": 0.823, "along_x_y_and_z_at_300_k_w_per_m_k": [0.774, 0.907, 0.788], "by_temperature_w_per_m_k": {"100 K": 0.378, "150 K": 0.532, "200 K": 0.657, "250 K": 0.752, "300 K": 0.823, "400 K": 0.914, "500 K": 0.967, "600 K": 0.998}}, "dielectric_response": {"method": "Perturbation theory in r²SCAN+rVV10 by our DFT code, on a shifted 2×2×2 mesh, with the ions' part from the harmonic modes at Γ. One soft mode can dominate that part in a cell.", "known_error": "These weren't themselves checked against measurements. In 356 oxide cells both constants were a median 2% above those of a method in VASP, whose static constant erred by about 25% against measured oxides. That one was 1.6 to 1.8 times too high for five of nine films with much La or Zr, and only 0.4 to 0.6 of the four highest measured constants, those of Nb₂O₅, SrTa₂O₆, LaLuO₃ and a bismuth borate.", "electronic_dielectric_constant": 4.92, "static_dielectric_constant": 18.4, "mean_born_charges_e": {"Al": 3.03, "Hf": 4.77, "N": -3.04, "O": -2.48}}, "run_times": ["r²SCAN+rVV10 relaxation, perturbation theory with a field and Allen–Feldman sums in our DFT code (102 atoms): 824 s on 16 vCPUs (AMD EPYC)."]}